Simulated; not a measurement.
{"formula": "SrGdAuSe3", "space_group": "Cmcm", "property": "electric field gradients and quadrupole couplings", "method": {"name": "r²SCAN+rVV10", "program": "dft", "known_error": "These runs use the DFT code's usual PAW data, as the ground state did."}, "notes": ["The gradients are for atoms at rest. Vzz is the tensor's principal value of largest size. A coupling is the size of eQVzz/h, for the isotope's tabulated quadrupole moment Q (Stone, IAEA, INDC(NDS)-0833, 2021). A site's number counts its element's sites in the structure's order.", "Spin–orbit coupling is left out, which can move the gradients at and beside Gd and Au. In our tests it moved some heavy elements' by next to nothing, and Bi's in Bi₂Se₃ by over half.", "The gradient at Gd is less sure than the known error says: in our tests on three metals, Gd's was 0.4 to 1.6 times the measured one.", "The gradients are those of the magnetic state, whose order, uneven filling of the orbitals or slight distortion can give a site a gradient or an asymmetry that the structure's symmetry forbids. Where it makes a site's atoms differ, the largest is given. An NQR line leaves out the hyperfine field of that order, which would split it.", "The remaining notes are on the crystal's structure and ground state.", "The gap in r²SCAN+rVV10 is typically 20 to 30% too narrow, by our tests.", "r²SCAN+rVV10 can choose the wrong magnetic order, or give one to a crystal that really has none."], "caution": "Some of these results are doubtful; see the notes after them.", "values": {"sites": {"Sr": {"Vzz_1e21_V_per_m2": -1.98, "asymmetry": 0.63, "isotope": "87Sr", "quadrupole_coupling_size_MHz": 14.6, "highest_NQR_line_MHz": 2.35}, "Gd": {"Vzz_1e21_V_per_m2": 4.99, "asymmetry": 0.41, "isotope": "155Gd", "quadrupole_coupling_size_MHz": 153, "highest_NQR_line_MHz": 78.7}, "Au": {"Vzz_1e21_V_per_m2": 9.81, "asymmetry": 0.85, "Vzz_axis": "along a", "isotope": "197Au", "quadrupole_coupling_size_MHz": 130, "highest_NQR_line_MHz": 72.3}, "Se1": {"Vzz_1e21_V_per_m2": -13.9, "asymmetry": 0.34}, "Se2": {"Vzz_1e21_V_per_m2": 20.0, "asymmetry": 0.06}}}, "structure": {"cell": {"a": 4.142, "b": 13.745, "c": 10.665}, "sites": [["Sr", "4c", 0, 0.243, 0.25], ["Gd", "4a", 0, 0, 0], ["Au", "4c", 0, 0.5322, 0.25], ["Se", "4c", 0, 0.9105, 0.25], ["Se", "8f", 0, 0.3558, 0.5557]], "relaxed_in": "r²SCAN+rVV10", "starting_structure": "a calculated one from the Alexandria database"}, "ground_state": {"method": "r²SCAN+rVV10", "program": "dft", "energy_above_hull_meV_per_atom": 36, "magnetic_order": "antiferromagnetic", "kind_of_order_is_decided_in_this_method": false}, "notes_on_the_results": {"notes": ["By Löwdin's projections in the DFT code, Au's d orbitals hold 9.71 electrons, and dxy + dx²−y² − (dxz + dyz)/2 − dz² is −0.01, with z along the axis of Vzz. These counts move charge from anions to cations, so they compare only between sites with like neighbours, and to about 0.03 electron. A positive imbalance makes Vzz more positive, but uneven p orbitals, which aren't counted, often outweigh it.", "The gradient at Au is less sure than the known error says. Those of linear gold(I) were 11 to 38% too small, and those of square-planar gold(III) up to 1.9 mm/s off, most of all where the measured one is near zero.", "Where the asymmetry is near 1, Vzz's sign and axis say little.", "The remaining notes are on the crystal's structure and ground state.", "The magnetic order is undecided, since the lowest states are too close to rank with confidence.", "The gap depends on the order: in r²SCAN+rVV10 and on the same k-points, another state, with a net moment of 7.0 μB per formula unit, has a gap that is 0.15 eV narrower."]}, "run_times": {"this_property": ["r²SCAN+rVV10 single point with electric field gradients (12 atoms, 144 k-points, spin-polarised): 82 s on 4 vCPUs (Intel Xeon).", "r²SCAN+rVV10 single point (12 atoms, 144 k-points, spin-polarised): 54 s on 16 vCPUs (Intel Xeon).", "Together these used 20 vCPU-minutes."]}}